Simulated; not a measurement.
{"film": "amorphous In–Ga–Zn oxide (In:Ga:Zn = 5:1:3)", "defect": "one H in an oxygen vacancy", "method": "Plane-wave PAW DFT in VASP 6.6.1, with the potentials In_d, Ga_d_GW, Zn, O and H, at 450 eV, in a periodic amorphous cell of about 72 metal atoms, made self-consistent at the one k-point (¼, ¼, ¼). Each run begins with a rough one in PBEsol, which in a charged cell gives a BRMIX warning, as it starts from neutral atoms. Every run is a single point at a structure that r²SCAN relaxed in our DFT code, in a cell that a learned potential had quenched. A defect's structure is a minimum from a search about one site. It needn't be the lowest there, nor its charge the stable one. The cell has one defect for about 100 O, and a uniform background cancels any charge. Its O are matched to the perfect film's by the least movement, which also names any vacant site, and a distance from the defect is from the nearest of that site and its H. r²SCAN and LAK are meta-GGAs, and HSE06 is a screened hybrid. A shift is a core electron's binding energy, as XPS sees it, less its element's mean in the perfect cell. An initial-state shift has no hole, and is that of the depth of r²SCAN's 1s level, for the metals too. A shift with the hole comes from the cost in total energy of taking an electron from one atom's O 1s, In 3d, Ga 2p or Zn 2p shell and out of the cell, while the valence electrons relax, without spin, and the atoms and the other core electrons are held. That cost less the 1s level's depth is set against its mean over eight O, or two atoms of that metal, drawn at random from the perfect cell, and the difference is added to the initial-state shift. A defect's cell is aligned with the perfect one on the levels of the half of the atoms that lie furthest from the defect. The atoms described are any hydroxyl's O, the nearest metal to any H on metal and, where electrons are trapped, the nearby metal or pair of metals whose spheres gain most s electrons in r²SCAN. Beside an H, those must also match the metals that hold the electrons in our DFT code. If that leaves no O or no metal, the most changed one is added, which is that within 4 Å whose 1s level the defect moves most, up or down. In, Ga and Zn count as bonded to O within 2.65, 2.35 and 2.5 Å, and to H within 2.45, 2.2 and 2.25, and H to O within 1.3.", "film's_making": "The film is modelled by 6 cubic, periodic and stoichiometric cells of 168 atoms, with no surface and no hydrogen of their own. A learned potential cooled each from a melt, at 10 K/ps from 1,900 to 700 K, at no pressure. 2 more of this film's cells were dropped for beginning to crystallise. r²SCAN relaxed the cells to zero pressure, though a cube keeps a shear stress of about 1 GPa, and aged them: it put a vacancy (neutral, and +2) or a proton at each O, or a hydride beside each metal atom, relaxed, undid that and relaxed again, and kept any form that was over 0.04 eV lower with no O–O or metal–metal bond. A wider search can still find lower ones. A sputtered or ALD film isn't made so, and its structure may differ.", "known_errors": "An initial-state shift can have the wrong sign beside a defect: in our first 450 or so defects, r²SCAN's hole added 0.4 to 1.0 eV at a hydroxyl, and took 0.3 to 1.0 eV from a metal with trapped electrons, 0.2 ± 0.1 from a hydride's metal and 0.1 ± 0.2 from an O beside a vacancy. Beside a charged defect that was alone, with no free carriers, the shifts would be roughly 0.2 eV higher for each positive charge and lower for each negative one, which can be 100% of them, and that isn't added. The few drawn atoms leave the zero of the shifts with a hole unsure by about 0.04 eV, or 8% of a shift of 0.5 eV. In five defects' cells, a cutoff of 600 eV or four k-points moved r²SCAN's shifts by at most 0.01 eV, or 2% of their mean size. Between gases, such shifts were within about 5% of those of PySCF with all electrons, though each metal had only two or three gases. No larger cell was tried, and no second code has repeated a film.", "lab_check": "Against hydroxyls' measured O 1s shifts in eight crystalline hydroxides and oxyhydroxides, r²SCAN's were 14% (0.16 eV) off on average, mostly too small, which passes our bar of 25%. LAK's and HSE06's were 12% off. In amorphous InGaZnO₄, ZnGa₂O₄ and ZnAl₂O₄, seven separations of O 1s from a metal's line, less the same in that metal's own oxide, were 92% (0.23 eV) off in r²SCAN, which misses that bar, though the sources themselves scatter by 0.1 to 0.3 eV. The shifts of metal–metal bonds in GaSe and InSe had the right sign and were 33% too small, but are too few for a test. No shift at a vacancy or a hydride was checked.", "series": "XPS shifts: single H atoms in oxygen vacancies in amorphous In–Ga–Zn oxide (In:Ga:Zn = 5:1:3)", "cell": {"name": "cell 3, site 105, from a later search", "atoms_with_no_defect": "In40 Ga8 Zn24 O96", "side_Å": 12.96, "film's_density_g/cm³": 6.31}, "charge": "−1", "hydrogen_is": "H on metal", "metals_about_the_vacant_site_in_the_perfect_film": "GaZn2", "atoms_within_4_Å_of_the_defect_or_described_below,_by_their_numbers_in_this_cell,_xyz_in_Å": "the vacant site: -2.05 0.23 2.13; H 167: 0.00 0.00 0.00; Ga 41: -1.91 1.23 3.32; Zn 54: -3.53 -0.61 2.08; In 19: -0.50 -1.37 -1.04; Zn 66: -1.47 1.03 0.38; O 87: 0.03 2.29 0.91; O 146: -0.20 0.20 3.77; O 79: -2.24 0.10 -1.17; O 109: 1.73 0.36 1.84; O 151: -0.26 -2.27 1.15; O 82: 1.86 0.85 -1.70; Zn 70: 0.57 -1.11 2.40; In 4: 2.04 1.89 0.11; O 161: -3.45 2.70 3.01; O 125: -4.71 0.37 0.77; O 74: -2.65 2.67 0.42; O 115: -3.37 -2.39 1.29; O 103: -2.71 0.98 5.08; Zn 50: -4.37 2.23 1.36; O 129: -0.78 2.84 3.57; O 81: -0.22 -0.74 -3.21; O 86: 1.03 -2.89 -1.33; Zn 49: -3.61 -0.78 4.93; O 148: -4.88 -1.16 3.51; O 134: -2.59 -2.49 4.26; Zn 55: 1.41 -3.26 0.52; In 9: -1.76 -3.36 2.08; In 23: 1.04 1.90 3.04; Zn 57: -1.96 0.31 -3.19; O 141: -1.74 -2.94 -1.67; Zn 60: 3.46 -0.38 1.77; O 152: 2.92 -2.23 1.40; In 18: 1.08 1.00 -3.65", "about_this_form": ["In r²SCAN this form's highest filled level lies over the conduction edge or within 0.3 eV of it, so in a larger cell the band may take its electrons.", "Its H is bonded as at charge +1, and metals nearby trap the two further electrons. Except in Ga-rich films with no In, such forms nearly always lie over their site's form at +1 in HSE06, even with the Fermi level at the conduction edge."], "atoms": [{"line": "O 1s of atom 79", "is": "the most changed O within 4 Å", "neighbours_(and_how_many_O_each_metal_has)": "Zn at 1.96 Å (3 O), Zn at 2.05 Å (5 O), In at 2.13 Å (6 O), In at 2.28 Å (5 O)", "from_the_defect_Å": 2.53, "in_the_perfect_film": "Zn at 1.92 Å (4 O), Zn at 2.11 Å (5 O), In at 2.13 Å (5 O), In at 2.31 Å (6 O)", "moved_from_there_Å": 0.23, "initial-state_shift_in_r²SCAN_eV": -0.45, "of_which_the_change_from_the_perfect_film_eV": -0.7, "shift_with_the_hole_eV": {"r²SCAN": -0.6, "LAK": -0.64, "HSE06": -0.66}}, {"line": "In 3d of atom 19", "is": "the nearest metal to an H on metal", "neighbours": "O at 2.09, 2.18, 2.27, 2.28 and 2.38 Å; H at 1.79 Å; nearest metal Zn at 2.95 Å", "from_the_defect_Å": 1.79, "in_the_perfect_film": "O at 2.08, 2.11, 2.13, 2.21 and 2.24 Å; nearest metal Zn at 3.06 Å", "moved_from_there_Å": 0.13, "initial-state_shift_in_r²SCAN_eV": -0.25, "of_which_the_change_from_the_perfect_film_eV": -0.34, "shift_with_the_hole_eV": {"r²SCAN": -0.44, "LAK": -0.45, "HSE06": -0.48}}, {"line": "Ga 2p of atom 41", "is": "a metal with a share of the trapped electrons", "neighbours": "O at 1.95, 1.98, 2.05 and 2.15 Å; nearest metal Zn at 2.75 Å", "from_the_defect_Å": 1.56, "in_the_perfect_film": "O at 1.84, 1.90, 1.90, 2.03 and 2.06 Å; nearest metal In at 3.00 Å", "moved_from_there_Å": 0.3, "s_electrons_gained_in_r²SCAN": 0.1, "initial-state_shift_in_r²SCAN_eV": 0.42, "of_which_the_change_from_the_perfect_film_eV": 0.19, "shift_with_the_hole_eV": {"r²SCAN": -0.16, "LAK": -0.15, "HSE06": -0.19}}], "other_atoms_within_4_Å": {"columns": "the atom (and its neighbours), its distance from the defect in Å, its initial-state shift in r²SCAN, and the change in that from the perfect film, in eV", "rows": ["Zn 54 (3 O, was 4 O) 1.70 0.48 0.79", "Zn 66 (3 O and 1 H, was 4 O) 1.84 0.53 0.68", "O 87 (In2GaZn) 2.46 -0.02 0.01", "O 146 (In2GaZn) 2.47 0.06 -0.03", "O 109 (In2Zn2) 2.55 -0.31 -0.12", "O 151 (In2Zn2) 2.55 -0.27 -0.61", "O 82 (In3) 2.66 -0.52 -0.26", "Zn 70 (4 O) 2.71 -0.16 -0.14", "In 4 (6 O) 2.78 -0.01 0.03", "O 161 (In2GaZn) 2.97 0.24 -0.14", "O 125 (In2Zn2) 2.99 0.16 -0.09", "O 74 (InGaZn2) 3.05 -0.04 0.05", "O 115 (In2Zn) 3.05 -0.34 -0.05", "O 103 (In2GaZn) 3.11 0.64 -0.15", "Zn 50 (4 O) 3.16 0.35 -0.06", "O 129 (In2Ga) 3.24 -0.14 -0.29", "O 81 (In3Zn) 3.30 -0.07 -0.14", "O 86 (In2Zn2) 3.34 -0.12 -0.14", "Zn 49 (4 O) 3.35 0.22 0.04", "O 148 (InZn3) 3.43 -0.28 -0.12", "O 134 (In2Zn2, was InZn2) 3.49 -0.46 0.12", "Zn 55 (4 O) 3.59 -0.29 -0.14", "In 9 (5 O, was 4 O) 3.59 0.05 -0.26", "In 23 (6 O) 3.63 -0.18 -0.10", "Zn 57 (5 O) 3.76 -0.28 -0.17", "O 141 (In3) 3.80 -0.46 -0.04", "Zn 60 (4 O) 3.90 -0.05 -0.02", "O 152 (Zn4) 3.93 -0.21 -0.01", "In 18 (6 O) 3.94 0.29 -0.05"]}, "initial-state_shifts_in_r²SCAN_of_the_cell's_95_O": {"mean_change_from_the_perfect_film_of_the_18_within_4_Å_eV": -0.15, "greatest_eV": {"here": 0.64, "at_the_same_sites_in_the_perfect_film": 0.79}, "number_over_+0.8_eV": {"here": 0, "at_the_same_sites_in_the_perfect_film": 0}}, "rough_addition_to_the_shifts_beside_the_defect_if_it_were_alone,_with_no_background_or_free_carriers,_as_a_point_charge_in_the_film's_calculated_static_permittivity_eV": -0.18, "mean_seconds_for_one_hole_on_16_vCPUs,_with_the_last_two_starting_from_r²SCAN's_orbitals": {"the start in PBEsol": 237, "r²SCAN": 415, "LAK": 524, "HSE06": 2537}, "run_times": ["r²SCAN ground state, with core levels and field gradients, in VASP, 2 runs (168 atoms): 543 to 688 s each on 16 vCPUs (Intel Xeon).", "single points with a core hole in r²SCAN, then LAK, then HSE06, in VASP, 3 runs (168 atoms): 3,516 to 3,889 s each on 16 vCPUs (AMD EPYC, Intel Xeon).", "LAK ground state, with core levels and field gradients, in VASP (168 atoms): 1,125 s on 16 vCPUs (Intel Xeon).", "HSE06 ground state, with core levels and field gradients, in VASP (168 atoms): 3,014 s on 16 vCPUs (AMD EPYC)."]}